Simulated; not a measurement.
{"formula": "Ba3NiRu2O9", "space_group": "P6_3/mmc", "property": "band gap and magnetic moments under pressure", "method": {"name": "r²SCAN+U (U = 2.4 eV on Ni), from cells of slightly less and more volume with the shape and atoms relaxed, at 0 K", "program": "dft", "known_error": "In our tests of r²SCAN on nine mostly stiff crystals without moments, the gap's dE/d ln V was on average 1.0 eV from the measured one and its dE/dP 7 meV per GPa, though a soft crystal's error per GPa can be many times that, and those tests say nothing of a magnet's slopes."}, "notes": ["The remaining notes are on the crystal's structure and ground state.", "A non-collinear magnetic order, of which none was calculated, may be lower.", "r²SCAN+U can choose the wrong magnetic order, or give one to a crystal that really has none."], "caution": "Some of these results are doubtful; see the notes after them.", "structure": {"cell": {"a": 5.757, "c": 14.155}, "sites": [["Ba", "2b", 0, 0, 0.25], ["Ba", "4f", "1/3", "2/3", 0.0889], ["Ni", "2a", 0, 0, 0], ["Ru", "4f", "1/3", "2/3", 0.6538], ["O", "6h", 0.5163, 0.0326, 0.25], ["O", "12k", 0.1708, 0.3416, 0.5832]], "relaxed_in": "r²SCAN+U (U = 2.4 eV on Ni)", "starting_structure": "a calculated one from the Materials Project"}, "values": {"gap_slope_with_pressure_meV_per_GPa": -4.4, "gap_slope_with_log_volume_eV": 0.53, "least_direct_gap_slope_with_log_volume_eV": 0.67, "log_moment_slope_with_log_volume": 0.21, "hydrostatic_bulk_modulus_GPa": 122}, "ground_state": {"method": "r²SCAN+U", "program": "dft", "energy_above_hull_meV_per_atom": 0, "band_gap_eV": 1.29, "magnetic_order": "antiferromagnetic"}, "notes_on_the_results": {"notes": ["With 2% less and more volume (steps of 0.02 in ln V), and the shape and atoms relaxed, in the same magnetic order, the pressure changes by +2.56 and −2.33 GPa, which is a bulk modulus of 122 GPa. Each 1% of volume changes a by 0.34% and c by 0.32%.", "The r²SCAN+U gap changes by −11 meV when squeezed and by +10 meV when stretched, so dE/d ln V is 0.53 eV and dE/dP is −4.4 meV per GPa.", "The least direct gap changes by −13 meV when squeezed and by +13 meV when stretched, so its dE/d ln V is 0.67 eV and its dE/dP is −5.5 meV per GPa.", "The integral of the spin density's size, which is 0.50 μB per atom, changes by −0.45% when squeezed and by +0.38% when stretched, so d ln m/d ln V is 0.21.", "A slope of under 1 eV in the volume is within the method's error, so even its sign is unsure.", "The remaining notes are on the crystal's structure and ground state.", "In its magnetic order, a distortion shifts atoms by up to 0.05 Å, which is averaged out in the structure that is given.", "The crystal has moments on Ru, which has no U, and in our tests on such compounds the gap in r²SCAN+U was typically a third of HSE06's.", "The ground state leaves out spin–orbit coupling, which is strong on Ru, and can change or remove the moments, and with them the order and any gap."]}, "run_times": {"this_property": ["r²SCAN+U relaxation in a fixed cell, 6 runs (60 atoms, 48 k-points, spin-polarised): from 64 s (2 steps) to 2.2 min (5 steps) on 16 vCPUs (AMD EPYC), summing to 9.7 min.", "r²SCAN+U single point with band energies, 3 runs (60 atoms, 48 k-points, bands at 36 k-points, spin-polarised): 74 s to 1.7 min each on 16 vCPUs (AMD EPYC), summing to 4.4 min.", "Together these used 3.8 vCPU-hours."]}}